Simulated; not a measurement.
{"formula": "Au2MnSn", "space_group": "P4/mmm", "property": "magnetic ground state among collinear orders", "method": {"name": "r²SCAN", "program": "dft", "known_error": "On metals of V to Ni other than oxides and halides in our tests, it told rightly whether a magnet has a net moment or is an antiferromagnet in 82 of 96, made strong magnets' net moments 14% too large on average, and gave moments to 13 of 22 that have no magnetic order. Its competing phases and elements may have used any of our builds. Put on one zero, their energies agreed within 0.13 meV per atom in nine of ten, but about one magnetic run in fifty ended in another state."}, "notes": ["The moments are spins alone, and a site's is that within a sphere whose radius is about 0.4 of its atom's shortest bond.", "The values with spin–orbit coupling rest on a further run, with no atom moved and the spins started along c. All the others leave it out.", "Moments that are too large can reverse the polarisation's sign, as they do in iron.", "In our tests r²SCAN made most magnetic metals' net moments too large, a few by over half. A weak moment can be several times too large, and even a large one may not be real."], "caution": "Some of these results are doubtful; see the notes after them.", "values": {"magnetic_order": "ferromagnetic", "kind_of_order_is_decided_in_this_method": true, "net_moment_μB_per_formula_unit": 4.35, "magnetisation_T": 0.67, "site_moments_μB": {"Au": 0.04, "Mn": 4.26, "Sn": -0.04}, "spin_polarisation_at_fermi_level_percent": -27, "with_spin_orbit": {"sizes_of_spin_moments_μB": {"Mn": 4.26}, "net_spin_moment_μB_per_formula_unit": 4.34}, "without_it_on_the_same_k_points": {"sizes_of_spin_moments_μB": {"Mn": 4.26}, "net_spin_moment_μB_per_formula_unit": 4.34}, "list_of_orders": [{"order": "parallel spins", "energy_meV_per_magnetic_atom": 0}, {"order": "spins opposed in all of the Mn–Mn pairs at 3.56 Å and none at 5.95 Å", "energy_meV_per_magnetic_atom": 17.4}, {"order": "spins opposed in none of the Mn–Mn pairs at 3.56 Å and half at 5.95 Å", "energy_meV_per_magnetic_atom": 26}, {"order": "spins opposed in none of the Mn–Mn pairs at 3.56 Å and all at 5.95 Å", "energy_meV_per_magnetic_atom": 52}]}, "structure": {"cell": {"a": 3.501, "c": 6.159}, "sites": [["Au", "2g", 0, 0, 0.2256], ["Mn", "1c", 0.5, 0.5, 0], ["Sn", "1d", 0.5, 0.5, 0.5]], "relaxed_in": "r²SCAN", "starting_structure": "a calculated one from the Alexandria database"}, "ground_state": {"method": "r²SCAN", "program": "dft", "energy_above_hull_meV_per_atom": 98}, "notes_on_the_results": {"notes": ["By their coarse meshes of k-points, the list's energies can be several meV off.", "The polarisation is averaged over about 0.1 eV, and is negative since it favours the minority spin.", "This is the lowest state found from seven collinear starts. The list's distances and energies, per Mn, are from rougher runs with fewer k-points, on the structure to which parallel spins first relaxed. With the two compared states relaxed and with the full k-points, the best other state lies 5.0 meV per Mn higher. The list leaves out further states, from +69 up.", "The best other state, which lay at +17.4 meV per Mn in the rougher runs, has relaxed into a structure that differs from the ground state's by a strain of up to 6.1% and shifts of up to 0.06 Å. A start with parallel spins that is relaxed from there reaches no clearly lower form."]}}